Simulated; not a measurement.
{"formula": "Lu2Ni2In", "space_group": "P4/mbm", "property": "optical response and colour of a metal", "method": {"name": "r²SCAN", "program": "dft", "known_error": "In our tests on 21 metals, its reflectance near 633 nm missed the measured one by 4 percentage points in the median, but by 19 to 28 in copper, TiN and AuAl₂, and in an earlier test by 38 in VN."}, "notes": ["The spectrum is that of independent particles, without local fields or spin–orbit coupling. The free electrons' damping isn't calculated, but taken as 0.1 eV. The transitions between bands are smeared by 0.1 eV, and their lifetimes, which would smooth peaks and dips, are left out.", "A reflectance is a flat surface's at normal incidence, and the colour is that of its mirror reflection in daylight. They and ε are means over polarisations. The film is free-standing and has that mean ε, and the sunlight is AM1.5G. The sphere is far smaller than the wavelength, and a value for a range is a mean over photon energy.", "The lowest plasmon is taken as the first energy at which ε₁ rises through zero with an ε₂ under 2, or under 5 if that zero is sharp. The strongest peak of energy loss can lie far higher. Over 8 eV ε₁ often grazes zero, so the plasmon can be many eV wide, and another zero could have counted. Its energy hasn't been tested against measurement.", "The remaining notes are on the crystal's structure and ground state.", "A real form can lie above another if it is made at high pressure or temperature. DFT can also misrank two forms, as r²SCAN puts rutile above anatase, and hcp Co above bcc."], "values": {"unscreened_plasma_energy_of_free_electrons_eV": 3.9, "least_unscreened_plasma_energy_over_polarisations_eV": 3.48, "polarisation_of_plasmon_and_onset": "along c", "lowest_plasmon_eV": 14.25, "interband_onset_eV": null, "reflectance_percent": {"450 nm": 54, "550 nm": 57, "633 nm": 57, "650 nm": 57}, "permittivity_at_633_nm": {"ε1": -3.3, "ε2": 17}, "interband_ε2": {"0.5 eV": 73, "0.75 eV": 59, "1 eV": 36, "1.25 eV": 35, "1.5 eV": 25, "2 eV": 17, "3 eV": 11, "5 eV": 6.3}, "plasmonic_quality_−ε1/ε2_at_633_nm": 0.19, "colour_CIELAB": {"L*": 80, "a*": -1, "b*": 3, "C*": 4}, "sunlight_absorbed_by_an_opaque_piece_percent": 37, "daylight_through_a_10_nm_film_percent": 26, "width_of_hyperbolic_range_eV": 0.0, "absorption_of_a_small_sphere_in_water_um2_per_um3": {"400 to 700 nm": 19, "700 to 1350 nm": 5.0}, "mean_interband_ε2_from_800_to_2500_nm": 43}, "structure": {"cell": {"a": 7.257, "c": 3.525}, "sites": [["Lu", "4g", 0.1744, 0.6744, 0], ["Ni", "4h", 0.3804, 0.8804, 0.5], ["In", "2b", 0, 0, 0.5]], "relaxed_in": "r²SCAN", "starting_structure": "a calculated one from the Materials Project"}, "ground_state": {"method": "r²SCAN", "program": "dft", "energy_above_hull_meV_per_atom": 28, "magnetic_order": "none"}, "notes_on_the_results": {"notes": ["The free electrons' plasma energy is 3.90 eV (3.5 across c and 4.6 along c). The plasmon is given for light polarised along c, where the crystal conducts best. With the transitions between bands, the lowest plasmon lies at 14.25 eV, where that polarisation's ε₁ rises through zero and ε₂, with the free electrons' part, is 0.58.", "For light polarised along c, the ε₂ of the transitions between bands is already over 1 at 0.3 eV, the lowest energy that is looked at, so no onset is given. A clear window, in which it stays under 1 just above the plasmon, is looked for only where the plasmon lies under 5 eV.", "At 633 nm, by axis, ε is 0.32 + 18i across c and −10 + 15i along c. Depending on the polarisation, it reflects 52% across c and 66% along c, a contrast of 14 points.", "The absorption of a small sphere of it in water has no strong, clear peak between 0.5 and 5 eV, but rises to 77 μm² per μm³ by 5 eV. The sphere's plasmon needs ε₁ near −3.5 and a small ε₂.", "From 1.93 eV to 2.06 eV, ε₁ is negative for one polarisation and positive for another. But to count as hyperbolic it has to be larger in size than ε₂ in both, and no such range is 0.05 eV wide. Within that stretch it comes nearest at 2.00 eV, where ε is 0.45 + 19i across c and −10 + 14i along c.", "The remaining notes are on the crystal's structure and ground state.", "The crystal lies 28 meV per atom above another structure of this formula, one from the Materials Project in space group Cmmm."]}, "run_times": {"this_property": ["r²SCAN single point with independent-particle optics (10 atoms, 350 k-points, 175-point k-mesh for the optics, 197 bands, k·p interpolation between the k-points): 3.2 min on 4 vCPUs (Intel Xeon)."]}}